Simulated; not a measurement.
{"formula": "SrHgOSe", "space_group": "P6_3mc", "property": "relaxed structure and formation energy", "method": {"name": "r²SCAN", "program": "dft", "known_error": "On compounds other than oxides and halides in our tests, it missed measured formation enthalpies by 0.06 eV per atom and volumes by 1.6% on average. Its competing phases and elements may have used any of our builds. Put on one zero, their energies agreed within 0.13 meV per atom in nine of ten, but about one magnetic run in fifty ended in another state."}, "notes": ["A learned potential took the relaxation's first steps, and DFT finished it. No distortion of lower symmetry was looked for, except any that an order of spins or orbitals brings, so the crystal may be unstable against one.", "The values with spin–orbit coupling rest on a further run, with no atom moved. All the others leave it out.", "The hull is built from a list of measured and predicted phases of these elements, in the same method. Most of those were relaxed by a learned potential and then loosely by DFT, which in a few left the potential's cell as it was.", "Our list of phases has no other structure of this formula, so none was compared."], "caution": "Some of these results are doubtful; see the notes after them.", "structure": {"cell": {"a": 4.156, "c": 12.546}, "sites": [["Sr", "2b", "1/3", "2/3", 0], ["Hg", "2a", 0, 0, 0.2202], ["O", "2a", 0, 0, 0.0471], ["Se", "2b", "1/3", "2/3", 0.3165]], "relaxed_in": "r²SCAN", "before_relaxation": {"source": "a calculated one from the Open Quantum Materials Database", "space_group": "P6_3mc", "cell": {"a": 4.164, "c": 12.707}, "sites": [["Sr", "2b", "1/3", "2/3", 0], ["Hg", "2a", 0, 0, 0.2199], ["O", "2a", 0, 0, 0.0462], ["Se", "2b", "1/3", "2/3", 0.3169]]}}, "values": {"formation_energy_eV_per_atom": -1.559, "energy_above_hull_meV_per_atom": 88, "cohesive_energy_eV_per_atom": 3.47, "band_gap_eV": 0.91, "gap_is_direct": true, "least_direct_gap_eV": 0.91, "density_g_per_cm3": 6.78, "volume_Å3_per_atom": 23.46, "magnetic_order": "none", "formation_energy_with_spin_orbit_eV_per_atom": -1.568, "band_gap_with_spin_orbit_eV": 0.82, "least_direct_gap_with_spin_orbit_eV": 0.82, "dimensions_of_bonding": 3, "is_polar": true, "nearest_neighbours_Å": {"Hg–O": 2.17, "Sr–O": 2.47, "Hg–Se": 2.69}, "neighbours": {"Sr": "3 O at 2.47 Å and 3 Se at 3.33 Å [SrO₃Se₃ octahedron, angles 77 to 114°; 1 more Se at 3.97 Å]", "Hg": "1 O at 2.17 Å and 3 Se at 2.69 Å [HgOSe₃ tetrahedron, angles 101 to 117°]", "O": "1 Hg at 2.17 Å and 3 Sr at 2.47 Å", "Se": "3 Hg at 2.69 Å and 3 Sr at 3.33 Å"}, "shortest_distances_of_other_pairs_Å": {"Sr–Hg": 3.66}, "lowest_mixture_of_other_formulas": [{"formula": "SrSeO3", "space_group": "P2_1/m", "share_of_atoms": 0.417, "formation_energy_eV_per_atom": -2.052, "structure_is_from": "the Materials Project"}, {"formula": "SrSe", "space_group": "Fm-3m", "share_of_atoms": 0.333, "formation_energy_eV_per_atom": -2.376, "structure_is_from": "the Materials Project"}, {"formula": "Hg", "share_of_atoms": 0.25}], "energy_above_that_mixture_meV_per_atom": 88}, "notes_on_the_results": {"notes": ["Through its 3 O and 3 Se, Sr shares edges with 6 Sr and 3 Hg, and corners with 6 Hg. Through its 1 O and 3 Se, Hg shares edges with 3 Sr, and corners with 6 Sr and 6 Hg (Hg–Se–Hg 101°).", "The formation energy is relative to fcc Sr (ferromagnetic in r²SCAN, unlike the real metal; the moments lower that metal by about 8 meV per Sr atom), solid Hg, O₂ molecules and trigonal Se.", "No moments survive from a start with parallel spins.", "The band gap is direct, at Γ.", "Without spin–orbit coupling, a narrow gap in r²SCAN of a compound of Sb, Te, Hg or Tl can be too wide as well as too narrow."]}, "run_times": {"relaxation_and_ground_state": ["The learned potential PET-MAD, first guess at the structure, which DFT may not use (8 atoms): 11 s on 4 vCPUs (Intel Xeon).", "r²SCAN single point, 4 runs (8 atoms): from 11 s (243 k-points) to 24 s (400 k-points) on 4 vCPUs (Intel Xeon), summing to 61 s.", "r²SCAN relaxation (8 atoms, 147 k-points, 5 steps): 18 s on 4 vCPUs (Intel Xeon).", "r²SCAN single point with band energies, 2 runs (8 atoms, 192 k-points): 14 s (bands at 3 k-points) and 37 s (bands at 87 k-points) on 4 vCPUs (Intel Xeon).", "r²SCAN+SOC single point with band energies (8 atoms, 72 k-points, bands at 7 k-points): 30 s on 4 vCPUs (Intel Xeon).", "Together these used 11 vCPU-minutes."]}}